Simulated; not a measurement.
{"formula": "In4AsP3", "space_group": "Amm2", "property": "point defect", "of": {"defect": "P vacancy", "site": ["P", "4d", 0, 0.2493, 0.6208]}, "method": {"name": "DD-RSH-CAM supercell at one k-point, with the atoms held where r²SCAN+rVV10 left them after a search in PBEsol, and corrected for its size", "program": "VASP 6.6.1, with our DFT code for the band gap and the permittivities, and pydefect 0.10.1 for the correction", "known_error": "Seven anion vacancies' levels were 0.2 eV from measured ones on average."}, "notes": ["Charges from +3 to −3 were calculated, in a supercell of 48 atoms whose images lie 11.1 Å apart. There, at one mean-value k-point, away from Γ, VASP relaxed 22 defect structures with PBEsol, and then, with r²SCAN+rVV10, the best at each charge that the defect held. A relaxation stops, often at its first step in the second functional, once it is predicted to gain under 4 meV more in the first or 8 meV in the second, and that gain is counted. One that runs out of steps may have up to 50 meV left. The size correction (after Kumagai and Oba) uses a static permittivity of 13.1 to 13.2 by axis. Of two sites it is on the one that is lowest at a charge of +3, by 0.27 eV in PBEsol. Its other charges were started only there, and on another site its levels may differ."], "caution": "Some of these results are doubtful; see the notes after them.", "values": {"host_band_gap_eV": 1.14, "stable_charges": [3, 1, -1], "transition_levels": [{"charges": "+3/+1", "above_valence_band_eV": 0.05, "below_conduction_band_eV": 1.09}, {"charges": "+1/-1", "above_valence_band_eV": 0.93, "below_conduction_band_eV": 0.21}]}, "structure": {"cell": {"a": 4.195, "b": 8.392, "c": 11.87}, "sites": [["In", "2a", 0, 0, 0], ["In", "2a", 0, 0, 0.4955], ["In", "4e", 0.5, 0.2456, 0.2438], ["As", "2b", 0.5, 0, 0.8704], ["P", "2b", 0.5, 0, 0.371], ["P", "4d", 0, 0.2493, 0.6208]], "relaxed_in": "r²SCAN+rVV10", "starting_structure": "a calculated one from the Materials Project"}, "ground_state": {"method": "r²SCAN+rVV10", "program": "our DFT code", "energy_above_hull_meV_per_atom": 4, "magnetic_order": "none"}, "notes_on_the_results": {"notes": ["VASP then ran DD-RSH-CAM on six of the defect's structures and on the perfect cell, with the atoms held. Those are the states that were stable in r²SCAN or might become so, and the hybrid hasn't tested any other charge. The valence-band top is the perfect cell's highest level, moved by r²SCAN's step from its k-point to the true top, and the gap of 1.1 eV is DD-RSH-CAM's by our DFT code. DD-RSH-CAM's share of exact exchange falls from 100% at short range to 10% at long range, which is the inverse of the crystal's electronic permittivity, and is half way between at 0.4 Å.", "As the Fermi level rises through the gap, the defect's charge goes from +3 to +1, then −1. (+3/+1) lies 0.05 eV above the valence-band top and 1.09 eV below the conduction-band bottom. It takes more than one electron at once (negative U), and there the charge +2 lies 0.24 eV higher. (+1/−1) lies 0.93 eV above the valence-band top and 0.21 eV below the conduction-band bottom. It takes more than one electron at once (negative U), and there the charge 0 lies 0.12 eV higher.", "Counting from the valence-band top, the study from r²SCAN+rVV10's energies, in HSE06's gap of 1.1 eV, has (+1/−1) at 0.78 eV. That puts (+1/−1) 0.32 eV below HSE06's conduction-band bottom.", "At a charge of +3, its 4 nearest In (at first 2.56 Å away) move about 0.55 Å outwards. At a charge of +1, its 4 nearest In (at first 2.56 Å away) move by up to 0.4 Å outwards and 0.5 Å inwards. At a charge of −1, its 4 nearest In (at first 2.56 Å away) move about 0.35 Å inwards.", "That near the valence-band top, and at so high a charge, (+3/+1) may not lie in the gap at all, given the error of the correction for the cell's size.", "The remaining notes are on the crystal's structure and ground state.", "At its size, the gap in r²SCAN+rVV10 is typically 20 to 40% too narrow, by our tests, and can be under half the real one."]}, "run_times": {"this_property": ["Our DFT code, r²SCAN DFPT permittivity and Born charges with their ground state (8 atoms, 225 k-points, further k-points of its own for the field's response): 65 s on 16 vCPUs (AMD EPYC).", "Our DFT code, RPA@r²SCAN dielectric matrix at one q-point with its ground state (8 atoms, 2 k-points, 872 empty bands, 150 eV screening cutoff): 15 s on 16 vCPUs (AMD EPYC).", "Our DFT code, DD-RSH-CAM single point (8 atoms, 105 k-points): 93 s on 16 vCPUs (AMD EPYC).", "Our DFT code, DD-RSH-CAM's screened stand-in single point with band energies (8 atoms, 105 k-points, bands at 1 k-point): 2.0 min on 16 vCPUs (AMD EPYC).", "Our DFT code, r²SCAN single point, 2 runs (8 atoms): 9 s (54 k-points) and 14 s (225 k-points) on 4 vCPUs (AMD EPYC).", "Our DFT code, r²SCAN single point with band energies (8 atoms, 120 k-points, bands at 124 k-points): 11 s on 16 vCPUs (AMD EPYC).", "Our DFT code, r²SCAN single point with band energies, 2 runs (8 atoms, bands at 4 k-points): 7 s (96 k-points) and 10 s (120 k-points) on 4 vCPUs (AMD EPYC).", "Our DFT code, HSE06 single point with band energies (8 atoms, 105 k-points, bands at 1 k-point): 61 s on 16 vCPUs (AMD EPYC).", "Our DFT code, r²SCAN DFPT Γ-point phonons, permittivity and Born charges with their ground state (8 atoms, 225 k-points, further k-points of its own for the field's response): 78 s on 16 vCPUs (AMD EPYC).", "pydefect, finite-size charge corrections, 30 runs: 2 to 3 s each on 4 vCPUs, summing to 66 s.", "Its runs, timed or not, include those on the perfect crystal, and the semilocal search for the defect's structures."]}}